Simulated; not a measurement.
{"formula": "Mg3Al7Si4O22", "space_group": "Amm2", "property": "effective masses", "method": {"name": "r²SCAN without spin–orbit coupling or phonons, as the bare bands' conductivity masses, averaged over each edge's carriers at 300 K", "program": "The DFT code and BoltzTraP2 26.3.1"}, "notes": ["A carrier's mass is the harmonic mean over directions.", "The distance to the next band is the least at one k-point, among the states within 0.1 eV of the edge.", "A density-of-states mass is that of one band with both spins which would hold as many carriers.", "The moments are held in their order, which a real crystal may have lost at 300 K. Another order, even of nearly the same energy, can halve or double a heavy mass.", "Values are capped at 50 mₑ. A heavier mass is only rough, and the interpolation's noise can make it far too light.", "Coordinates of k are in the reciprocal axes of the conventional cell.", "The remaining notes are on the crystal's structure and ground state.", "Where the moments lie on non-metals, the gap in r²SCAN can be far narrower than a hybrid functional's.", "r²SCAN can choose the wrong magnetic order, or give one to a crystal that really has none."], "caution": "Some of these results are doubtful; see the notes after them.", "values": {"electron_mass_mₑ": 12, "electron_masses_by_direction_mₑ": {"along a": 3.9, "along b": "over 50", "along c": "over 50"}, "electron_density_of_states_mass_mₑ": 5.7, "effective_density_of_conduction_states_at_300_K_per_cm3": 3.4e+20, "conduction_bottom_at": "zone-boundary point k = (0.5, 0, 0)", "distance_to_the_next_conduction_band_of_its_spin_eV": 0.56, "distance_to_the_conduction_bottom_of_the_other_spin_eV": 3.2, "hole_mass_mₑ": "over 50", "hole_masses_by_direction_mₑ": {"along c": "over 50", "along a": "over 50", "along b": "over 50"}, "hole_density_of_states_mass_mₑ": 13, "effective_density_of_valence_states_at_300_K_per_cm3": 1.2e+21, "valence_top_at": "zone-boundary point k = (0.5, 0, 0)", "distance_to_the_next_valence_band_of_its_spin_eV": 0.59, "distance_to_the_valence_top_of_the_other_spin_eV": 0.6}, "structure": {"cell": {"a": 6.723, "b": 16.095, "c": 13.717}, "sites": [["Mg", "2a", 0, 0, 0], ["Mg", "2b", 0.5, 0, 0.295], ["Mg", "4d", 0, 0.121, 0.5083], ["Mg", "4e", 0.5, 0.1188, 0.7777], ["Al", "4d", 0, 0.1847, 0.3127], ["Al", "4d", 0, 0.1863, 0.0055], ["Al", "4e", 0.5, 0.187, 0.2844], ["Al", "8f", 0.2484, 0.2126, 0.6485], ["Al", "8f", 0.2498, 0.0963, 0.1477], ["Si", "2a", 0, 0, 0.3051], ["Si", "2b", 0.5, 0, 0.9898], ["Si", "4d", 0, 0.0973, 0.795], ["Si", "4e", 0.5, 0.0986, 0.4989], ["Si", "4e", 0.5, 0.1798, 0.9757], ["O", "2a", 0, 0, 0.5516], ["O", "2a", 0, 0, 0.7689], ["O", "2b", 0.5, 0, 0.5204], ["O", "2b", 0.5, 0, 0.7393], ["O", "4c", 0.1973, 0, 0.2336], ["O", "4c", 0.3001, 0, 0.0566], ["O", "4d", 0, 0.0836, 0.3662], ["O", "4d", 0, 0.0985, 0.1002], ["O", "4d", 0, 0.0998, 0.9148], ["O", "4d", 0, 0.2293, 0.604], ["O", "4d", 0, 0.2355, 0.4192], ["O", "4e", 0.5, 0.084, 0.9252], ["O", "4e", 0.5, 0.0952, 0.1909], ["O", "4e", 0.5, 0.1033, 0.3783], ["O", "4e", 0.5, 0.2251, 0.6901], ["O", "4e", 0.5, 0.2331, 0.8793], ["O", "8f", 0.1982, 0.1406, 0.7501], ["O", "8f", 0.2166, 0.1844, 0.2386], ["O", "8f", 0.2999, 0.1803, 0.0449], ["O", "8f", 0.3019, 0.1414, 0.5455]], "relaxed_in": "r²SCAN", "starting_structure": "a calculated one from the Alexandria database"}, "ground_state": {"method": "r²SCAN", "program": "dft", "energy_above_hull_meV_per_atom": 52, "magnetic_order": "ferromagnetic", "kind_of_order_is_decided_in_this_method": false}, "notes_on_the_results": {"notes": ["Electrons, whose edge lies at the zone-boundary point k = (0.5, 0, 0): 3.89 mₑ along a, 1500 along b and 2200 along c, with a harmonic mean of 11.6. Their density-of-states mass, that of one band with both spins which would hold as many carriers as all their valleys do, is 5.69 mₑ. At the edge's own wavevector, the next band of its spin lies 0.56 eV higher. Among the states within 0.1 eV of the edge, that vertical distance is no smaller. The other spin's edge lies about 3.20 eV higher.", "Holes, whose edge lies at the zone-boundary point k = (0.5, 0, 0): 1300 mₑ along c, 1500 along a and 5700 along b, with a harmonic mean of 1800. Their density-of-states mass, that of one band with both spins which would hold as many carriers as all their valleys do, is 13.0 mₑ. At the edge's own wavevector, the next band of its spin lies 0.59 eV lower. Among the states within 0.1 eV of the edge, that vertical distance is no smaller. The other spin's edge lies about 0.60 eV lower.", "The gap of these bands, 1.42 eV, is well under HSE06's, 3.13, so their edges may be other states than the real ones, or have other shapes.", "The remaining notes are on the crystal's structure and ground state.", "The magnetic order is undecided, since the lowest states are too close to rank with confidence.", "The gap depends on the order: in r²SCAN and on the same k-points, another state, with opposed spins and no net moment, has a gap that is 0.06 eV wider."], "on_the_method": {"known_error": "We have no test on magnets or on bands as narrow as its electrons' and holes', whose masses depend strongly on the functional, and whose real carriers often hop as small polarons."}}, "run_times": {"this_property": ["r²SCAN single point with band energies, 7 runs (72 atoms, 64 k-points, spin-polarised): from 63 s (bands at 20 k-points) to 14 min (bands at 160 k-points) on 16 vCPUs, summing to 47 min.", "BoltzTraP2, band interpolation and Boltzmann transport (72 atoms, 2 bands, 87 irreducible k-points): 2 s on 4 vCPUs (Intel Xeon).", "Together these used 13 vCPU-hours."]}}